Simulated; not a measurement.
{"formula": "CaV2O6", "space_group": "C2/m", "property": "Seebeck coefficient against doping and temperature", "of": {"carriers": "holes"}, "method": {"name": "Boltzmann equation at a constant relaxation time, on r²SCAN's bands with spin–orbit coupling", "program": "The DFT code and BoltzTraP2 26.3.1", "known_error": "In our only tests with gaps over 1 eV in r²SCAN, on three oxides and TiCoSb, whose gaps reach 2.2 eV, it fell short of all 14 measured coefficients, typically by a third."}, "notes": ["BoltzTraP2 interpolated the bands from 391 k-points that symmetry leaves distinct, and misses further points near the edges by about 1 meV.", "Each mass is that of one parabolic band with as many holes and the same conductivity or Seebeck coefficient.", "The values without an axis are for grains of all orientations side by side. In so low a symmetry the axes are the conductivity's principal ones, which are found anew at each doping and temperature.", "While one sign of carrier conducts, the coefficient depends on how the relaxation time changes with energy, and not on its length. The second set of values has scattering in proportion to the density of states, which in doped crystals missed measurements by more, nearly always falling short, and sometimes had the wrong sign.", "Doping only moves the Fermi level in the static crystal's bands, which is crude at 10²¹ per cm³. Phonon drag and polarons are left out, and whether the crystal can be so doped or so heated isn't calculated.", "The remaining notes are on the crystal's structure and ground state.", "A crystal with this formula and space group has been made, but this one began from another, predicted structure, and needn't have the same arrangement of atoms.", "In our tests on thirteen oxides of pentavalent V, the gap in r²SCAN was from 13% narrower than the measured one to 30% wider, and more often wider."], "caution": "Some of these results are doubtful; see the notes after them.", "values": {"net_doping_per_cm3": [1e+18, 1e+19, 1e+20, 1e+21], "seebeck_coefficient_microvolt_per_K": {"300 K": [756, 558, 361, 170], "600 K": [818, 619, 421, 223], "900 K": [854, 656, 458, 260]}, "seebeck_coefficient_with_scattering_by_density_of_states_microvolt_per_K": {"300 K": [712, 514, 318, 140], "600 K": [789, 591, 393, 198], "900 K": [827, 629, 431, 233]}, "seebeck_coefficient_by_axis_microvolt_per_K": {"best conducting": {"300 K": [750, 552, 354, 162], "600 K": [800, 602, 403, 204], "900 K": [828, 630, 431, 231]}, "second": {"300 K": [801, 603, 405, 206], "600 K": [856, 658, 459, 260], "900 K": [895, 697, 498, 300]}, "third": {"300 K": [732, 534, 337, 160], "600 K": [854, 656, 459, 270], "900 K": [902, 704, 505, 309]}}, "conductivity_over_relaxation_time_1e18_per_ohm_m_s": {"300 K": [0.0094, 0.094, 0.93, 8.7], "600 K": [0.0071, 0.071, 0.71, 6.7], "900 K": [0.0055, 0.055, 0.55, 5.3]}, "conductivity_over_relaxation_time_by_axis_1e18_per_ohm_m_s": {"best conducting": {"300 K": [0.021, 0.21, 2.1, 19], "600 K": [0.015, 0.15, 1.5, 13], "900 K": [0.01, 0.1, 1.0, 9.5]}, "second": {"300 K": [0.0044, 0.044, 0.45, 4.8], "600 K": [0.0046, 0.046, 0.47, 4.7], "900 K": [0.0043, 0.043, 0.43, 4.3]}, "third": {"300 K": [0.0025, 0.025, 0.25, 2.0], "600 K": [0.002, 0.02, 0.2, 1.9], "900 K": [0.0019, 0.019, 0.19, 1.9]}}, "fermi_level_below_the_valence_band_top_eV": {"300 K": [-0.17, -0.11, -0.05, 0.02], "600 K": [-0.39, -0.27, -0.15, -0.03], "900 K": [-0.63, -0.45, -0.28, -0.09]}, "conductivity_mass_in_electron_masses": {"300 K": [3.0, 3.0, 3.0, 3.3], "600 K": [4.0, 4.0, 4.0, 4.2], "900 K": [5.1, 5.1, 5.1, 5.4]}, "seebeck_mass_in_electron_masses": {"300 K": [7.7, 7.7, 7.7, 7.3], "600 K": [6.1, 6.1, 6.1, 5.8], "900 K": [5.4, 5.4, 5.4, 5.3]}, "highest_power_factor_over_relaxation_time_1e10_W_per_m_K2_s": {"300 K": 25, "600 K": 33, "900 K": 35}, "doping_at_that_power_factor_per_cm3": {"300 K": 1e+21, "600 K": 1e+21, "900 K": 1e+21}, "seebeck_coefficient_at_that_power_factor_microvolt_per_K": {"300 K": 173, "600 K": 223, "900 K": 260}, "gap_of_these_bands_eV": 2.96}, "structure": {"cell": {"a": 9.358, "b": 3.579, "c": 7.126, "beta": 111.8}, "sites": [["Ca", "2a", 0, 0, 0], ["V", "4i", 0.1883, 0, 0.6384], ["O", "4i", 0.0308, 0, 0.6928], ["O", "4i", 0.3026, 0, 0.4349], ["O", "4i", 0.3318, 0, 0.8645]], "relaxed_in": "r²SCAN", "starting_structure": "a calculated one from the Alexandria database"}, "ground_state": {"method": "r²SCAN", "program": "dft", "energy_above_hull_meV_per_atom": 7, "magnetic_order": "none"}, "notes_on_the_results": {"notes": ["The bands have a gap of 2.96 eV, against a gap of 2.96 eV without spin–orbit coupling.", "Within 0.3 eV of their top, the valence bands have maxima at the zone-boundary point k = (0.5, 0.5, 0) (2 valleys), at a point near k = (0, 0.3, 0.1) (2 valleys, 0.19 eV lower) and at a point near k = (1.02, 0.35, −0.09) (2 valleys, 0.26 eV lower). Here k is in the reciprocal axes of the conventional cell. Valleys with a barrier of under 15 meV between them count as one.", "The highest power factor is sought among the dopings of 10¹⁷ to 10²¹ per cm³ that give the coefficient the carriers' own sign, and leave the Fermi level within 0.5 eV of the gap. At 600 and 900 K it is still rising at one of those limits.", "The remaining notes are on the crystal's structure and ground state.", "The crystal lies 7 meV per atom above another structure of this formula, one from the Materials Project in space group C2/m too but 14% larger in volume."]}, "run_times": {"this_property": ["r²SCAN+SOC single point with band energies, 2 runs (9 atoms, 100 k-points): 15 s (bands at 128 k-points) and 32 s (bands at 303 k-points) on 16 vCPUs (AMD EPYC).", "BoltzTraP2, band interpolation and Boltzmann transport (9 atoms, 11 bands, 391 irreducible k-points): 9 s on 4 vCPUs (AMD EPYC).", "BoltzTraP2, band interpolation and search for valleys (9 atoms, 11 bands, 391 irreducible k-points): 5 s on 4 vCPUs (AMD EPYC).", "Together these used 13 vCPU-minutes."]}}